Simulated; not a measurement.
{"formula": "Li4P2S6", "space_group": "P-3m1", "property": "point defect", "of": {"defect": "S vacancy", "site": ["S", "6i", 0.4416, 0.5584, 0.7534]}, "method": {"name": "DD-RSH-CAM supercell at one k-point, with the atoms held where r²SCAN left them after a search in PBEsol, and corrected for its size", "program": "VASP 6.6.1, with our DFT code for the band gap and the permittivities, and pydefect 0.10.1 for the correction", "known_error": "Seven anion vacancies' levels were 0.2 eV from measured ones on average."}, "notes": ["The remaining notes are on the crystal's structure and ground state.", "The gap in r²SCAN is typically 20 to 30% too narrow, by our tests."], "caution": "Some of these results are doubtful; see the notes after them.", "structure": {"cell": {"a": 10.541, "c": 6.608}, "sites": [["Li", "6g", 0.3331, 0, 0], ["Li", "6h", 0.3335, 0, 0.5], ["P", "2c", 0, 0, 0.3302], ["P", "2d", "1/3", "2/3", 0.1654], ["P", "2d", "1/3", "2/3", 0.8239], ["S", "6i", 0.1082, 0.8918, 0.7412], ["S", "6i", 0.2253, 0.7747, 0.2392], ["S", "6i", 0.4416, 0.5584, 0.7534]], "relaxed_in": "r²SCAN", "starting_structure": "a calculated one from the Materials Cloud three-dimensional crystals database, as copied in the data set Massive Atomic Diversity"}, "values": {"host_band_gap_eV": 4.42, "stable_charges": null, "transition_levels": [{"charges": "+2/+1", "above_valence_band_eV": 0.63, "below_conduction_band_eV": 3.79}, {"charges": "+1/0", "above_valence_band_eV": 0.97, "below_conduction_band_eV": 3.45}, {"charges": "0/-2", "above_valence_band_eV": null, "below_conduction_band_eV": null}]}, "ground_state": {"method": "r²SCAN", "program": "our DFT code", "energy_above_hull_meV_per_atom": 0, "magnetic_order": "none"}, "notes_on_the_results": {"notes": ["Charges from +2 to −2 were calculated, in a supercell of 72 atoms whose images lie 10.5 Å apart. There, at one mean-value k-point, away from Γ, VASP relaxed eleven defect structures with PBEsol, and then, with r²SCAN, the best at each charge that the defect held. A relaxation stops, often at its first step in the second functional, once it is predicted to gain under 4 meV more in the first or 8 meV in the second, and that gain is counted. One that runs out of steps may have up to 50 meV left. The size correction (after Kumagai and Oba) uses a static permittivity of 9.2 to 11.3 by axis. Of three sites it is on the one that is lowest at a charge of 0, by 0.00 and 0.02 eV in PBEsol. Its other charges were started only there, and on another site its levels may differ.", "VASP then ran DD-RSH-CAM on five of the defect's structures and on the perfect cell, with the atoms held. Those are the states that were stable in r²SCAN or might become so, and the hybrid hasn't tested any other charge. The valence-band top is the perfect cell's highest level, moved by r²SCAN's step from its k-point to the true top, and the gap of 4.4 eV is DD-RSH-CAM's by our DFT code. DD-RSH-CAM's share of exact exchange falls from 100% at short range to 20% at long range, which is the inverse of the crystal's electronic permittivity, and is half way between at 0.4 Å.", "The study in r²SCAN has these doubts. At a charge of −2, but for the move of the conduction-band bottom to HSE06's, electrons are bound hardly more deeply than in the perfect crystal, if at all, and may lie on the host. So that charge isn't counted. A separate search, for the crystal's doping limits, found this defect lower, with a formation energy at the valence-band top of 13.30 eV at a charge of −4, though perhaps on another site. So a stable charge or a level may be missing or wrong here. Whether a charge more negative than 0 is stable isn't known, since that turns on an energy that this method can't give. The hybrid ran only on its structures, so a level beside a charge of −2 isn't settled here either.", "As the Fermi level rises through the gap, the defect's charge seems to go from +2 to +1, then 0, then −2. (+2/+1) lies 0.63 eV above the valence-band top and 3.79 eV below the conduction-band bottom. (+1/0) lies 0.97 eV above the valence-band top and 3.45 eV below the conduction-band bottom. (0/−2) isn't settled, and came out 3.70 eV above the valence-band top and 0.72 eV below the conduction-band bottom. It takes more than one electron at once (negative U), and there the charge −1 lies 0.13 eV higher.", "Counting from the valence-band top, the study from r²SCAN's energies, in HSE06's gap of 3.7 eV, has (+2/+1) at 0.21 eV; (+1/0) at 0.62 eV; (0/−2) at 3.22 eV. That puts (+2/+1) 3.51 eV, (+1/0) 3.11 eV and (0/−2) 0.51 eV below HSE06's conduction-band bottom. Not all of that study's levels are settled.", "At a charge of 0, its nearest P (at first 2.03 Å away) moves about 0.15 Å inwards. At a charge of +1, with one unpaired electron and 80% of the atoms' spin on one P and two S, its nearest P (at first 2.03 Å away) moves about 0.15 Å outwards. At a charge of −2, its nearest P (at first 2.03 Å away) moves about 0.1 Å inwards. At a charge of +2, its nearest P (at first 2.03 Å away) moves about 0.65 Å outwards.", "The remaining notes are on the crystal's structure and ground state.", "Learned potentials relaxed some other structures of this formula and put them higher, and DFT didn't calculate them, so one may still be lower."]}, "run_times": {"this_property": ["Our DFT code, r²SCAN DFPT permittivity and Born charges with their ground state (36 atoms, 18 k-points, further k-points of its own for the field's response): 36 s on 16 vCPUs (AMD EPYC).", "Our DFT code, RPA@r²SCAN dielectric matrix at one q-point with its ground state (36 atoms, 2 k-points, 2,653 empty bands, 100 eV screening cutoff): 5.5 min on 16 vCPUs (Intel Xeon).", "Our DFT code, DD-RSH-CAM single point (36 atoms, 9 k-points): 69 s on 16 vCPUs (Intel Xeon).", "Our DFT code, DD-RSH-CAM's screened stand-in single point with band energies (36 atoms, 9 k-points, bands at 2 k-points): 2.0 min on 16 vCPUs (Intel Xeon).", "Our DFT code, r²SCAN single point (36 atoms, 18 k-points): 13 s on 4 vCPUs (Intel Xeon).", "Our DFT code, HSE06 single point with band energies (36 atoms, 9 k-points, bands at 2 k-points): 2.0 min on 16 vCPUs (Intel Xeon).", "Our DFT code, r²SCAN single point with band energies (36 atoms, 36 k-points, bands at 4 k-points): 13 s on 16 vCPUs (AMD EPYC).", "Our DFT code, r²SCAN DFPT Γ-point phonons, permittivity and Born charges with their ground state (36 atoms, 18 k-points, further k-points of its own for the field's response): 63 s on 16 vCPUs (Intel Xeon).", "pydefect, finite-size charge corrections, 16 runs: 1 to 4 s each on 4 vCPUs, summing to 38 s.", "Its runs, timed or not, include those on the perfect crystal, and the semilocal search for the defect's structures."]}}